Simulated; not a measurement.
{"formula": "C3H6P2O3", "space_group": "Pmn2_1", "property": "refractive index and optical absorption", "method": {"name": "r²SCAN+rVV10 by independent particles, moved to HSE06's gap, without excitons, local fields, phonons or spin–orbit coupling", "program": "dft", "known_error": "In our tests on three crystals of molecules or rare-gas atoms the refractive index was 6 to 9% too high, partly because their relaxed cells are denser than the measured ones."}, "notes": ["The onsets rest on HSE06's gap, which is too narrow in such crystals, and leave out excitons, which lower a real edge and so take back much of that error, or reverse it. In our two tests, that gap lay 0.3 and 0.4 eV above the measured edge of absorption.", "Coordinates of k are in the reciprocal axes of the conventional cell.", "The remaining notes are on the crystal's structure and ground state.", "In a crystal of molecules, the gap in r²SCAN+rVV10 was typically 35 to 45% narrower than by G₀W₀ in our tests."], "values": {"refractive_index_at_long_wavelengths": 1.7, "electronic_permittivity": 2.88, "refractive_index_at_589_nm": 1.72, "refractive_index_at_589_nm_by_polarisation": {"along a": 1.71, "along b": 1.71, "along c": 1.74}, "birefringence_at_long_wavelengths": 0.026, "birefringence_at_589_nm": 0.026, "abbe_number": 43, "onset_of_direct_absorption_at_1_per_μm_eV": 6.17, "onset_above_band_gap_eV": 0.09, "onset_of_direct_absorption_at_10_per_μm_eV": 6.32, "direct_absorption_at_589_nm_per_μm": 0, "efficiency_of_an_ideal_solar_cell_0.5_μm_thick_by_direct_absorption_percent": 0.0}, "structure": {"cell": {"a": 8.258, "b": 5.699, "c": 6.276}, "sites": [["C", "2a", 0, 0.011, 0], ["C", "4b", 0.1682, 0.3865, 0.1708], ["H", "4b", 0.1074, 0.9419, 0.9203], ["H", "4b", 0.1752, 0.5739, 0.2042], ["H", "4b", 0.2176, 0.668, 0.5976], ["P", "2a", 0, 0.0935, 0.423], ["P", "2a", 0, 0.3346, 0.9816], ["O", "2a", 0, 0.9195, 0.217], ["O", "4b", 0.1533, 0.2636, 0.3727]], "relaxed_in": "r²SCAN+rVV10", "starting_structure": "a measured one from the Crystallography Open Database"}, "ground_state": {"method": "r²SCAN+rVV10", "program": "dft", "energy_above_hull_meV_per_atom": 326, "magnetic_order": "none"}, "notes_on_the_results": {"notes": ["Every transition is moved up by 1.03 eV, which makes the least direct gap 6.15 eV, as in HSE06. The band gap in HSE06 is 6.08 eV, and without phonons nothing is absorbed between the two.", "The transition across r²SCAN+rVV10's least direct gap, at the zone-boundary point k = (0.5, 0, 0.5), is weak: its Kane energy 2|p|²/m is 0.05 eV, as a mean over polarisations (0.15 along a, 0.01 along b and 0.00 along c). Several states lie at each end, and the Kane energy is summed over those at one end. The first transition at that point whose mean Kane energy is 1 eV or more lies 1.00 eV higher.", "The polarisations' onsets lie close together: their spread, from where one reaches 1 per μm to where all do, is 0.03 eV.", "Up to 13 eV, the mean ε₂, smoothed by 0.1 eV, has peaks of 4.3 at 7.5 eV, 2.3 at 8.6 eV, 2.9 at 10.4 eV and 2.8 at 11.2 eV.", "The remaining notes are on the crystal's structure and ground state.", "Its volume ends 5% smaller than in the measured structure from which it began. The calculation leaves out thermal and zero-point expansion."]}, "run_times": {"this_property": ["HSE06 single point with band energies (28 atoms, 24 k-points, bands at 6 k-points): 19 s on 16 vCPUs (Intel Xeon).", "r²SCAN+rVV10 single point with independent-particle optics (28 atoms, 72 k-points, 36-point k-mesh for the optics, 117 bands, k·p interpolation between the k-points): 1.8 min on 4 vCPUs (Intel Xeon).", "r²SCAN+rVV10 single point with independent-particle optics (28 atoms, 72 k-points, 1 k-point for the optics, 47 empty bands): 23 s on 16 vCPUs (Intel Xeon).", "Together these used 19 vCPU-minutes."]}}